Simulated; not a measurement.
{"formula": "YMgPd2In4", "space_group": "Amm2", "property": "Bader charges", "method": {"name": "r²SCAN, with Bader's analysis of the density", "program": "our DFT code", "known_error": "In our tests on over 100 crystals, our DFT code's and VASP's mean charges of an element differed by 0.01 e in the median, and by about 0.3 e at most, in perchlorates, where our DFT code's match a calculation with all the electrons."}, "notes": ["Sites are numbered by element in the order of the structure's list, and are given only where an element's atoms differ by 0.05 e or more.", "A Bader charge is not an oxidation state: in a salt it's usually smaller, and in an alloy it also counts how the atoms share the space.", "Our own script averages the atoms' charges, and gives any maximum of the density on a bond between two like atoms of a non-metal or metalloid to those atoms.", "Electrons between the atoms, as in an electride, count as an atom's unless the density has a maximum there."], "values": {"mean_charges_e": {"Y": 1.67, "Mg": 1.52, "Pd": -1.33, "In": -0.13}, "charges_of_unlike_sites_e": {"Pd1": -1.26, "Pd2": -1.4, "In1": -0.18, "In2": -0.08}, "mean_basin_volumes_Å3": {"Y": 16.9, "Mg": 8.0, "Pd": 24.7, "In": 24.4}}, "structure": {"cell": {"a": 7.628, "b": 4.39, "c": 10.251}, "sites": [["Y", "2a", 0, 0, 0], ["Mg", "2b", 0.5, 0, 0.1362], ["Pd", "2a", 0, 0, 0.2833], ["Pd", "2b", 0.5, 0, 0.8598], ["In", "4c", 0.2058, 0, 0.708], ["In", "4c", 0.3037, 0, 0.4271]], "relaxed_in": "r²SCAN", "starting_structure": "a calculated one from the Open Quantum Materials Database"}, "ground_state": {"method": "r²SCAN", "program": "our DFT code", "energy_above_hull_meV_per_atom": 29, "magnetic_order": "none"}, "run_times": {"this_property": ["Our DFT code, r²SCAN single point with Bader charges (8 atoms, 540 k-points): 40 s on 4 vCPUs (AMD EPYC)."]}}